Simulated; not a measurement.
{"material": "amorphous SiO₂/largely crystalline HfO₂ with an oxide layer of 50% Ra and 50% Yb", "family": "dipole layers between amorphous silica and largely crystalline hafnia", "design": {"dopant": "Yb", "codopant": "Ra", "share": 50}, "added_cations_1e14_per_cm2": {"Ra": 3.63, "Yb": 3.63}, "method": "Learned potentials made this structure. NEP89 quenched the two films, and PET-MAD relaxed them, and then, with every mass set to 25 u, melted the middle of the stack at 5000 K, held it at 3200 K for 4.5 ps, cooled it to 1400 K in 9 ps and then to 100 K, and relaxed it. r²SCAN in VASP at 420 eV (PAW, Γ point, dipole correction) then relaxed it for up to 12 steps, towards 0.12 eV/Å. Atoms tagged 0 stayed where the potentials put them, and those tagged 2 moved as one body. A threshold shift is the vacuum step of a blank, which is the same stack with a layer of HfO₂, less this stack's. The learned potential is poor for open 4f shells, so it melted Lu in place of Yb, and only the DFT relaxation tells the two apart. There Yb is trivalent, with its 4f electrons held in the core, so their levels are left out of the gap. Our DFT code has no PAW file of Eu, Gd or Yb with 4f in the core, so VASP calculated these cells. The undoped ones are our DFT code's.", "check_against_measurements": "This method missed its check: for six elements, differences between mean shifts were 0.32 V off, where 0.25 was allowed and predicting no change gives 0.44. That supports a large change's direction, and not its size. The other quantities are unchecked. No measured shift was compared for Ra. No measured shift was compared for Yb.", "limits": "There is no silicon channel, gate metal or fixed charge, and the layer was put at the interface by hand. The potentials have no explicit long-range electrostatics. PET-MAD's energies favour large dipoles more than r²SCAN's do, so it probably exaggerates differences between layers. The slab's free faces can set its gap. The melt's height is fixed by an assumed volume for each oxide, which the added thickness mostly repeats.", "note": "This is one small glass. Its step scatters from glass to glass by 0.6 to 1.2 V, depending on the layer, so only the mean of many is a prediction. A state's shares are of its weight inside VASP's PAW spheres, and another division would give other shares.", "zero_of_the_shifts": "The blank only adds HfO₂ to HfO₂, which should shift nothing, yet its vacuum step lies 0.26 ± 0.05 V from that of the stack with no layer, for an unknown cause. So the zero of these shifts is unsure by about that much, and those from the blank were mostly more negative than the measured ones.", "threshold_shift_of_all_cells_V": {"mean": -0.791, "standard_error": 0.085, "cells": 128, "mean_from_the_stack_with_no_layer": -0.526}, "r2SCAN": {"vacuum_step_hafnia_less_silica_eV": -1.912, "slab_gap_eV": 3.799, "highest_filled_state_shares": {"O": 0.91, "Si": 0.0, "Hf": 0.02, "Ra": 0.03, "Yb": 0.04}, "lowest_empty_state_shares": {"O": 0.15, "Si": 0.0, "Hf": 0.85, "Ra": 0.0, "Yb": 0.0}, "threshold_shift_V": -0.474, "largest_force_left_eV_per_angstrom": 0.245, "dopants": {"Ra": {"effective_coordination_number": 5.63, "oxygen_bond_angstrom": 2.864, "share_of_its_oxygens_on_Si": 0.74, "share_of_its_oxygens_on_Hf": 0.37}, "Yb": {"effective_coordination_number": 4.62, "oxygen_bond_angstrom": 2.145, "share_of_its_oxygens_on_Si": 0.71, "share_of_its_oxygens_on_Hf": 0.29}}, "Si_O_Si_bridges": 39, "oxygens_on_one_Si": 18, "O_O_bonds": 0}, "structure_from_the_learned_potentials": {"cell_angstrom": [10.5, 10.5, 30.0], "elements": "O Si Si Si O O O Si O O O Si Si O Si O Si Si Si O Si O O Si O O O Si Si O O O O O Si O O Si O O Si O O O O Si O O Si O O O O Si O Si O O O Si Si O O Si O O O O O O O O Hf O O Hf O O O O Hf O O Hf Hf O Hf O O O Hf O Hf O O O O O Hf O Hf O O O Hf O O Hf O O Hf Hf O O Hf O O O O Hf Hf O O O O Hf O Hf O O Hf O O O Hf O O O Hf O Hf O O Hf O O Ra Ra O Ra O O O O O Yb O Ra O Yb Yb Yb", "tags": "111000111110010001101110010110011100010110000011001010110000011100100001212122111212211222111112212121112212111121222211221111222212112222221121111111111111111111", "positions_angstrom": [[3.736, 2.991, 12.324], [4.304, 4.255, 11.558], [6.444, 7.281, 9.299], [1.159, 3.825, 6.124], [6.919, 7.622, 6.14], [6.469, 1.469, 6.361], [10.339, 4.158, 10.113], [9.85, 3.952, 11.694], [9.796, 1.272, 9.838], [7.697, 3.115, 10.052], [6.736, 8.713, 17.097], [8.874, 3.632, 6.45], [10.361, 4.846, 8.625], [9.027, 7.61, 16.266], [3.841, 4.795, 5.928], [1.033, 4.197, 7.711], [7.846, 0.888, 7.039], [8.2, 1.526, 9.939], [4.357, 9.469, 10.244], [4.77, 3.497, 5.529], [7.27, 4.546, 10.821], [9.318, 2.531, 12.304], [3.147, 8.578, 10.914], [8.081, 8.376, 7.024], [1.217, 0.791, 8.361], [8.527, 4.926, 11.788], [1.856, 8.238, 7.542], [7.417, 7.54, 16.131], [0.35, 0.093, 9.491], [8.982, 2.022, 6.743], [10.392, 9.069, 8.993], [5.943, 4.312, 11.682], [4.74, 0.172, 11.203], [1.844, 0.604, 15.405], [2.26, 1.358, 7.258], [3.602, 4.779, 7.527], [3.718, 9.927, 8.751], [8.156, 1.409, 12.74], [2.317, 4.683, 5.336], [7.752, 0.715, 11.267], [4.859, 2.646, 16.378], [7.567, 8.204, 8.583], [1.594, 2.268, 6.109], [10.159, 4.002, 5.498], [4.715, 6.122, 5.606], [6.066, 3.047, 6.412], [3.715, 5.631, 12.167], [5.583, 8.33, 10.176], [0.318, 7.854, 8.017], [0.245, 6.421, 8.791], [0.9, 7.944, 11.98], [8.157, 9.908, 6.482], [0.576, 8.863, 14.572], [4.162, 3.597, 8.469], [1.125, 10.356, 10.88], [1.953, 9.696, 14.592], [7.372, 3.883, 5.888], [3.384, 2.216, 8.07], [7.768, 0.681, 8.624], [3.17, 9.232, 7.375], [5.41, 7.195, 6.616], [4.008, 4.087, 9.967], [7.089, 6.0, 10.072], [1.881, 9.196, 11.71], [5.585, 6.609, 8.131], [2.811, 0.039, 6.482], [6.767, 1.912, 13.343], [9.612, 7.793, 6.896], [8.996, 4.578, 7.772], [4.389, 8.449, 6.684], [5.712, 3.369, 7.984], [3.236, 8.976, 15.369], [4.288, 0.012, 24.236], [1.289, 8.87, 17.325], [5.761, 0.013, 22.851], [3.42, 10.44, 20.556], [2.996, 8.77, 24.608], [8.281, 7.012, 22.656], [7.174, 0.132, 18.929], [7.455, 8.755, 20.799], [0.595, 1.65, 19.212], [8.284, 3.512, 22.658], [9.996, 10.2, 19.52], [4.289, 3.513, 24.238], [6.873, 5.266, 23.142], [4.563, 8.662, 20.68], [0.685, 5.418, 19.156], [5.756, 7.014, 22.849], [0.19, 1.762, 24.659], [0.189, 8.764, 24.661], [5.734, 1.587, 18.792], [9.393, 4.911, 20.026], [7.978, 3.533, 20.524], [6.989, 1.724, 20.996], [1.949, 5.279, 21.021], [3.035, 0.014, 22.65], [5.436, 8.762, 24.664], [1.97, 8.856, 20.977], [9.541, 3.512, 24.239], [4.679, 7.14, 18.586], [1.622, 5.267, 23.137], [1.589, 3.507, 19.141], [9.401, 2.054, 20.24], [0.553, 5.407, 17.247], [1.626, 1.765, 23.135], [0.505, 7.016, 22.846], [7.019, 7.849, 14.577], [6.876, 1.763, 23.144], [4.335, 1.848, 20.313], [2.067, 0.132, 19.035], [6.047, 8.656, 19.029], [8.365, 6.776, 20.538], [5.761, 3.514, 22.852], [7.082, 5.265, 21.121], [1.625, 8.765, 23.134], [0.51, 0.015, 22.845], [0.187, 5.264, 24.661], [5.434, 5.264, 24.664], [10.06, 7.305, 19.617], [3.049, 3.473, 20.565], [9.538, 7.014, 24.238], [8.287, 0.007, 22.658], [4.319, 4.993, 19.932], [1.865, 1.727, 21.044], [4.806, 4.249, 16.798], [8.352, 0.202, 20.545], [3.033, 3.515, 22.654], [9.543, 0.011, 24.238], [8.247, 5.266, 24.612], [8.25, 1.765, 24.613], [0.9, 8.754, 19.237], [2.993, 5.269, 24.608], [4.652, 10.218, 18.708], [6.62, 3.57, 19.009], [6.874, 8.764, 23.142], [3.029, 7.023, 22.652], [0.508, 3.516, 22.846], [2.997, 1.766, 24.607], [4.286, 7.015, 24.237], [5.437, 1.763, 24.664], [3.492, 6.871, 20.418], [7.131, 6.813, 19.038], [8.247, 8.763, 24.614], [5.739, 5.383, 18.24], [2.06, 6.972, 19.078], [2.476, 9.951, 13.045], [4.608, 6.693, 14.682], [8.728, 8.42, 12.616], [0.074, 1.845, 17.385], [1.414, 3.269, 15.434], [3.92, 1.914, 17.547], [4.277, 2.274, 14.948], [8.854, 0.295, 13.655], [0.514, 4.444, 12.656], [6.283, 1.934, 16.833], [3.028, 10.35, 17.074], [6.637, 6.148, 16.559], [8.743, 0.235, 16.286], [1.883, 6.162, 14.653], [0.611, 7.263, 16.057], [4.767, 1.386, 12.988], [1.733, 6.104, 12.626]]}, "structure_after_r2SCAN": {"cell_angstrom": [10.5, 10.5, 30.0], "elements": "O Si Si Si O O O Si O O O Si Si O Si O Si Si Si O Si O O Si O O O Si Si O O O O O Si O O Si O O Si O O O O Si O O Si O O O O Si O Si O O O Si Si O O Si O O O O O O O O Hf O O Hf O O O O Hf O O Hf Hf O Hf O O O Hf O Hf O O O O O Hf O Hf O O O Hf O O Hf O O Hf Hf O O Hf O O O O Hf Hf O O O O Hf O Hf O O Hf O O O Hf O O O Hf O Hf O O Hf O O Ra Ra O Ra O O O O O Yb O Ra O Yb Yb Yb", "tags": "111000111110010001101110010110011100010110000011001010110000011100100001212122111212211222111112212121112212111121222211221111222212112222221121111111111111111111", "positions_angstrom": [[3.804, 2.954, 12.377], [4.327, 4.213, 11.556], [6.46, 7.254, 9.296], [1.159, 3.825, 6.124], [6.919, 7.622, 6.14], [6.469, 1.469, 6.361], [10.326, 4.151, 10.104], [9.866, 3.902, 11.693], [9.814, 1.25, 9.843], [7.711, 3.075, 10.051], [7.069, 8.261, 17.125], [8.874, 3.632, 6.45], [10.361, 4.846, 8.625], [9.291, 7.142, 16.24], [3.841, 4.795, 5.928], [1.033, 4.197, 7.711], [7.846, 0.888, 7.039], [8.217, 1.486, 9.958], [4.344, 9.4, 10.223], [4.77, 3.497, 5.529], [7.301, 4.515, 10.805], [9.345, 2.471, 12.277], [3.108, 8.481, 10.792], [8.081, 8.376, 7.024], [1.217, 0.791, 8.361], [8.541, 4.877, 11.802], [1.856, 8.238, 7.542], [7.683, 7.093, 16.115], [0.37, 0.08, 9.5], [8.982, 2.022, 6.743], [10.392, 9.069, 8.993], [5.961, 4.293, 11.647], [4.73, 0.073, 11.221], [1.927, 0.236, 15.419], [2.26, 1.358, 7.258], [3.602, 4.779, 7.527], [3.718, 9.927, 8.751], [8.22, 1.333, 12.754], [2.317, 4.683, 5.336], [7.799, 0.64, 11.278], [5.015, 2.29, 16.41], [7.567, 8.204, 8.583], [1.594, 2.268, 6.109], [10.159, 4.002, 5.498], [4.715, 6.122, 5.606], [6.066, 3.047, 6.412], [3.744, 5.584, 12.172], [5.581, 8.28, 10.178], [0.318, 7.854, 8.017], [0.245, 6.421, 8.791], [0.877, 7.811, 11.906], [8.157, 9.908, 6.482], [0.72, 8.48, 14.623], [4.162, 3.597, 8.469], [1.142, 10.296, 10.888], [2.083, 9.356, 14.572], [7.372, 3.883, 5.888], [3.384, 2.216, 8.07], [7.768, 0.681, 8.624], [3.17, 9.232, 7.375], [5.41, 7.195, 6.616], [3.986, 4.043, 9.978], [7.133, 5.972, 10.043], [1.862, 9.056, 11.643], [5.585, 6.609, 8.131], [2.811, 0.039, 6.482], [6.82, 1.887, 13.302], [9.612, 7.793, 6.896], [8.996, 4.578, 7.772], [4.389, 8.449, 6.684], [5.712, 3.369, 7.984], [3.381, 8.65, 15.32], [4.773, -0.442, 24.246], [1.488, 8.488, 17.384], [6.245, -0.441, 22.861], [3.834, 9.999, 20.545], [3.48, 8.316, 24.618], [8.766, 6.557, 22.666], [7.508, -0.287, 18.954], [7.85, 8.312, 20.823], [0.979, 1.206, 19.305], [8.769, 3.058, 22.667], [10.393, 9.757, 19.649], [4.773, 3.059, 24.248], [7.357, 4.811, 23.152], [4.966, 8.237, 20.683], [1.056, 4.986, 19.214], [6.24, 6.56, 22.858], [0.674, 1.308, 24.669], [0.674, 8.31, 24.671], [6.046, 1.122, 18.687], [9.732, 4.471, 19.988], [8.339, 3.08, 20.512], [7.412, 1.294, 21.075], [2.382, 4.853, 21.059], [3.52, -0.44, 22.66], [5.921, 8.307, 24.674], [2.409, 8.39, 21.015], [10.025, 3.058, 24.249], [5.048, 6.684, 18.629], [2.107, 4.813, 23.146], [1.936, 3.082, 19.249], [9.745, 1.616, 20.229], [0.86, 5.016, 17.327], [2.11, 1.31, 23.145], [0.989, 6.562, 22.856], [7.226, 7.418, 14.593], [7.36, 1.309, 23.154], [4.74, 1.404, 20.282], [2.428, -0.341, 19.097], [6.408, 8.22, 19.018], [8.732, 6.324, 20.537], [6.245, 3.06, 22.861], [7.486, 4.807, 21.147], [2.109, 8.311, 23.144], [0.994, -0.44, 22.855], [0.672, 4.81, 24.671], [5.918, 4.81, 24.674], [10.463, 6.861, 19.725], [3.464, 3.034, 20.574], [10.023, 6.559, 24.248], [8.771, -0.447, 22.668], [4.707, 4.548, 19.963], [2.319, 1.272, 21.082], [5.022, 3.878, 16.862], [8.703, -0.234, 20.547], [3.518, 3.061, 22.664], [10.028, -0.444, 24.247], [8.732, 4.811, 24.622], [8.734, 1.311, 24.623], [1.274, 8.314, 19.312], [3.478, 4.815, 24.617], [4.985, 9.769, 18.67], [6.982, 3.101, 19.002], [7.359, 8.309, 23.151], [3.514, 6.568, 22.662], [0.993, 3.061, 22.856], [3.482, 1.312, 24.617], [4.77, 6.561, 24.246], [5.922, 1.309, 24.674], [3.883, 6.443, 20.414], [7.482, 6.372, 19.068], [8.732, 8.308, 24.624], [6.098, 4.937, 18.258], [2.435, 6.55, 19.098], [2.483, 9.696, 13.019], [4.811, 6.185, 14.786], [8.754, 8.297, 12.584], [0.542, 1.361, 17.488], [1.597, 3.002, 15.396], [4.131, 1.509, 17.586], [4.343, 1.981, 14.997], [8.907, 0.217, 13.674], [0.541, 4.396, 12.642], [6.45, 1.562, 16.778], [3.182, 10.021, 17.035], [6.95, 5.689, 16.593], [9.385, -0.385, 16.254], [2.066, 5.788, 14.695], [0.87, 6.85, 16.114], [4.852, 1.304, 12.968], [1.785, 6.026, 12.692]]}, "run_times": ["melt and quench of 2 cells with the learned potential PET-MAD, 64 runs (162 atoms): 2,057 to 6,083 s each on 4 vCPUs (AMD EPYC, Intel Xeon).", "r²SCAN relaxation in VASP, 128 runs (162 atoms): 1,213 to 7,098 s each on 16 vCPUs (AMD EPYC, Intel Xeon).", "HSE06 single point in VASP, 4 runs (162 atoms): 1,849 to 2,240 s each on 16 vCPUs (AMD EPYC, Intel Xeon)."]}